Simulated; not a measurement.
{"property": "formation energy and charge levels of a defect in a 2D semiconductor or insulator", "host": "monolayer MoS₂ (2H)", "formula": "MoS2", "defect": "W on a site of Mo beside O on a site of S", "symbol": "W_Mo–O_S", "series": ["Atoms on a site of Mo, beside O on a site of S, in monolayer MoS₂, with what is put in changing", "Monolayers with W on the site of a cation beside O on the site of an anion, with the host changing"], "method": "Plane-wave PAW DFT in our DFT code, on a free-standing monolayer that repeats only in its plane, with no symmetry and no vibrations. r²SCAN+rVV10 made 58 rough relaxations in a cell of 48 sites at one k-point, from different sites, remade bonds, random moves and net spins, and from the lowest neutral shapes among 120 relaxations in the learned potential PET-MAD and in another. r²SCAN+rVV10 relaxed the lowest few at each charge in the main cell of 108 sites at Γ, and HSE06, which has no dispersion here, relaxed the lowest few of those, and each charge's shape at the next. r²SCAN+rVV10 also tried HSE06's lowest. rev-vdW-DF2 relaxed only r²SCAN+rVV10's lowest, or failing that HSE06's. Each of these three functionals has its own lattice, which is held. Forces were brought under 0.025 eV/Å. The charges from −2 to +2 were tried. The screened hybrid is a single point on HSE06's structure. It is r²SCAN with a share of exact exchange that follows the sheet's calculated screening, from 6% at short range to 100% at long range. Spin–orbit coupling is only in the values that name it, which are single points with any moment along the normal. Each listed charge's lowest state in the main cell was tested by our DFT code's search for lower electronic states. A charged cell is corrected to a lone defect by our own form of the dielectric-slab correction (after Komsa and others, Phys. Rev. X 4, 031044), with r²SCAN+rVV10's static polarisabilities and the far atoms' potentials.", "lab_check_and_known_error": "This kind missed its lab check for levels, sites and ionisation energies, and passed it for the type of doping. The levels were measured by tunnelling in Mo and W dichalcogenides on substrates, while these sheets are free, and are themselves uncertain by 0.1 to 0.35 eV. With spin–orbit shifts added, HSE06's one-electron levels missed 21 measured depths by 0.30 eV on average (14% of the gap, against a mark of 10%), mostly by being shallower, and ordered 87% of clearly different pairs rightly. Its charge transition levels missed 12 by 0.29 eV (15%), the screened hybrid's by 0.27 (14%), and both ordered only 55% rightly. HSE06 had the measured type of doping in 24 of 26 cases, and the site, shape or spin in 10 of 14, some of them measured on thicker crystals, and two hosts' ionisation energies missed by 3% on average. Before doubtful measurements were set aside those were 25 of 29, 10 of 15 and, for three hosts, 6%. No formation energy was checked against a measurement. In r²SCAN+rVV10, and mostly in Mo and W dichalcogenides, a cell about twice as large moved formation energies and levels by 0.02 eV on average (under 1% of the mean energy or gap), though a shallow carrier's can move by 0.2. In that functional VASP repeated 49 formation energies to 0.02 eV on average (0.7% of their mean size), and 99 levels to under 0.01 eV (0.3% of the gap). In 59 cases from across this kind, a search with three times the starts found an HSE06 state that was over 0.1 eV lower (4% of a typical gap) at 10 of 195 charges, by up to 0.85 eV, though at none in a Mo or W dichalcogenide.", "definitions": "A defect counts as named while its guests stay near their sites and no other atom leaves its own by most of a bond. Other defects of the same atoms, such as swaps, weren't searched in full. Charge transition levels are thermodynamic, between the lowest shapes and spins found at each charge, and include the weakly screened energy of charging a sheet in vacuum. Of the band gaps, only the screened hybrid's and G₀W₀'s have that energy too, so a level just beyond another method's edge (a negative depth) can be inside a free sheet's gap. The screened hybrid's depths can be a few tenths of an eV too large, as its gap is mostly wider than G₀W₀'s and lacks spin–orbit coupling. A substrate or a dielectric would narrow the gap, and make donors and acceptors shallower. A carrier spreads over the cell if its mean weight on the outer half of the atoms is over 60% of that on all. A charge that is only such a carrier isn't counted, and a method that doesn't hold a charge has no value for its levels. A defect that is positive at mid-gap acts as a donor, and one that is negative as an acceptor, while a neutral one may still be a deep trap. There two charges are given where a level lies within 0.1 eV, and a neutral defect's spread carrier counts as given up. The screening length is 2π times the in-plane polarisability. One-electron levels are Kohn–Sham eigenvalues above that method's valence band, aligned by the far atoms with no charge correction. They're among the ten bands on either side of the last filled one, less those that spread over the cell. Without spin or spin–orbit coupling each holds two electrons. HSE06's solid reservoirs have r²SCAN+rVV10's cells, which are scaled to its own minimum unless they hold layers, chains or molecules. In a limit that is rich in one of the host's elements, the monolayer sets the other's, and no further compound is considered. A method in which the monolayer is unstable against its elements has no such limits. Heights count from the bent sheet, and nearest atoms are in Å from the defect's middle, with z along the normal. Moments are Hirshfeld's. A small v is a vacancy.", "notes": ["At the charge +2, r²SCAN+rVV10 didn't hold a further hole at the defect.", "At the charge +1, HSE06 didn't hold a further hole at the defect.", "At the charge -1, r²SCAN+rVV10 didn't hold a further electron at the defect.", "At the charge -2, r²SCAN+rVV10 didn't hold a further electron at the defect."], "host_values": {"lattice_constants_Å": {"HSE06": [3.15], "r²SCAN+rVV10": [3.172], "rev-vdW-DF2": [3.17]}, "bonds_in_HSE06_Å": {"Mo–S": [2.39]}, "band_gap_eV": {"HSE06": 2.22, "screened hybrid": 2.75, "r²SCAN+rVV10": 1.77, "rev-vdW-DF2": 1.73, "r²SCAN+rVV10 with spin–orbit coupling": 1.73, "G₀W₀ from r²SCAN, on HSE06's structure": 2.49}, "valence_band_from_the_vacuum_eV": {"HSE06": -6.38, "screened hybrid": -6.66, "r²SCAN+rVV10": -6.16, "rev-vdW-DF2": -6.16, "r²SCAN+rVV10 with spin–orbit coupling": -6.12}, "static_screening_length_in_r²SCAN+rVV10_Å": 42.2, "formation_energy_eV_per_formula_unit": {"HSE06": -2.92, "r²SCAN+rVV10": -2.78, "rev-vdW-DF2": -2.68}}, "formation_energy_when_neutral_eV": {"from bcc W, O₂ gas, bcc Mo and α-S": {"HSE06": -0.93, "r²SCAN+rVV10": -1.2, "rev-vdW-DF2": -1.26}, "on the two limits": "They are lower bounds, since a guest's own compounds with the host's elements may form first, which can raise them by several eV.", "Mo-rich, with W from bcc W and O from O₂ gas": {"HSE06": -2.39, "r²SCAN+rVV10": -2.59, "rev-vdW-DF2": -2.59}, "S-rich, with W from bcc W and O from O₂ gas": {"HSE06": -3.85, "r²SCAN+rVV10": -3.98, "rev-vdW-DF2": -3.93}}, "energy_to_part_it_into_its_two_neutral_defects_eV": {"HSE06": 0.07, "r²SCAN+rVV10": 0.06, "rev-vdW-DF2": 0.06}, "charge_with_the_Fermi_level_at_mid_gap": {"HSE06": "0", "screened hybrid": "0", "r²SCAN+rVV10": "0", "rev-vdW-DF2": "0"}, "charges_stable_within_the_gap": {"HSE06": [0], "screened hybrid": [0]}, "charge_transition_levels": [], "agreement_of_the_methods": "HSE06, r²SCAN+rVV10 and rev-vdW-DF2 agree on the sign of the formation energy from the elements, and span 0.33 eV, or 26% of the largest. HSE06, screened hybrid, r²SCAN+rVV10 and rev-vdW-DF2 agree on its charge at mid-gap.", "states": [{"charge": 0, "method": "HSE06", "net_spin_μB": 0, "structure": "One W lies 0.05 Å along the normal and 0.08 Å sideways from a site of Mo, with 1 O at 2.02 Å, 5 S at 2.38 (×2) and 2.40 (×3) Å and 6 Mo at 3.02 (×2), 3.14 (×2) and 3.20 (×2) Å. One O lies 0.53 Å inwards from a site of S, with 1 W at 2.02 Å and 2 Mo at 2.06 Å. The two sites are 2.39 Å apart. The W and the O are 2.02 Å apart.", "Bader_charges_e": ["W +1.68", "O -1.10"], "one_electron_levels_in_the_gap_eV": {"HSE06": [], "r²SCAN+rVV10 with spin–orbit coupling": []}, "nearest_atoms": ["W 0.00 -0.86 -0.10", "O 0.00 0.86 0.96", "Mo -1.52 1.75 -0.10", "Mo 1.52 1.75 -0.10", "S 1.54 -1.78 1.49", "S -1.53 -1.78 1.49", "S 1.56 -1.85 -1.60", "S -1.56 -1.85 -1.60", "S 0.00 0.88 -1.75", "S -1.54 3.54 1.49", "S 1.54 3.54 1.49", "S 3.08 0.89 1.49", "S -3.08 0.89 1.49", "Mo 1.56 -3.65 -0.02", "Mo -1.56 -3.65 -0.02", "Mo -3.14 -0.92 -0.05", "Mo 3.14 -0.92 -0.05"]}], "run_times": ["r²SCAN+rVV10 single point in our DFT code (48 atoms): 16 s on 4 vCPUs (AMD EPYC).", "r²SCAN+rVV10 rough relaxations of the search, up to eight in turn, in our DFT code, 13 runs (48 atoms): 47 to 2,617 s each on 4 vCPUs (AMD EPYC, Intel Xeon).", "relaxations with a learned potential, and not DFT (48 atoms): 7 s on one shared H100.", "relaxations with the learned potential PET-MAD, and not DFT (48 atoms): 119 s on 16 vCPUs (AMD EPYC).", "r²SCAN+rVV10 single point in our DFT code, 3 runs (108 atoms): 28 to 54 s each on 16 vCPUs (AMD EPYC).", "r²SCAN+rVV10 relaxation in our DFT code, 5 runs (108 atoms): 124 to 260 s each on 16 vCPUs (AMD EPYC, Intel Xeon).", "HSE06 single point in our DFT code (108 atoms): 13 s on one H200.", "HSE06 relaxation in our DFT code, 2 runs (108 atoms): 19 to 28 s each on one H100.", "HSE06 search for a lower electronic state in our DFT code (108 atoms): 46 s on one H100.", "r²SCAN+rVV10 search for a lower electronic state in our DFT code (108 atoms): 915 s on 16 vCPUs (Intel Xeon).", "screened hybrid single point in our DFT code (108 atoms): 24 s on one H200.", "screened hybrid single point with a search for a lower electronic state in our DFT code (108 atoms): 49 s on one H100.", "rev-vdW-DF2 single point in our DFT code (108 atoms): 30 s on 16 vCPUs (AMD EPYC).", "rev-vdW-DF2 relaxation with a search for a lower electronic state in our DFT code (108 atoms): 100 s on 16 vCPUs (Intel Xeon).", "r²SCAN+rVV10 spin–orbit single point in our DFT code (108 atoms): 11 s on one H200.", "r²SCAN+rVV10 spin–orbit single point with a search for a lower electronic state in our DFT code (108 atoms): 17 s on one H100."]}